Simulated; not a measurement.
{"formula": "CuIrS2", "space_group": "P2_1/m", "property": "band gap", "method": {"name": "HSE06, without phonons or spin–orbit coupling, but for the values that name the coupling", "program": "dft", "known_error": "In our tests on nine compounds of Pd, Pt or Ir without moments, none an oxide, fluoride or chloride, HSE06 missed the measured gap by 0.3 eV on average, either way."}, "notes": ["In our tests on eight semiconductors of Ru or Ir, HSE06's gaps were 0.3 eV wider than measured on average, and r²SCAN's were the nearer in six.", "HSE06's band edges were sought on its k-mesh, at points where the ground state's bands lie at or near their edges, and where its own levels pointed to a narrower gap. So a place that symmetry doesn't fix is usually taken from those bands, and is only rough.", "The change that spin–orbit coupling makes to the gap is from HSE06 made self-consistent with it.", "Coordinates of k are in the reciprocal axes of the conventional cell."], "structure": {"cell": {"a": 6.198, "b": 3.582, "c": 6.909, "beta": 107.37}, "sites": [["Cu", "2e", 0.1994, 0.25, 0.0029], ["Ir", "2e", 0.7494, 0.25, 0.4919], ["S", "2e", 0.1353, 0.25, 0.6799], ["S", "2e", 0.3504, 0.25, 0.3259]], "relaxed_in": "r²SCAN", "starting_structure": "a calculated one from the Alexandria database"}, "values": {"band_gap_eV": 1.94, "gap_type": "indirect", "valence_top_at": "near k = (0.12, 0.19, −0.47)", "conduction_bottom_at": "near k = (0.29, 0.29, −0.39)", "least_direct_gap_eV": 2.16, "least_direct_gap_at": "near k = (0.5, 0, −0.16)", "band_gap_with_spin_orbit_eV": 1.95, "least_direct_gap_with_spin_orbit_eV": 2.16}, "ground_state": {"method": "r²SCAN", "program": "dft", "energy_above_hull_meV_per_atom": 51, "band_gap_eV": 1.13, "band_gap_with_spin_orbit_eV": 1.14, "magnetic_order": "none"}, "notes_on_the_results": {"notes": ["At their nearest, the two edges' k-points lie 0.28 Å⁻¹ apart."]}, "run_times": {"this_property": ["HSE06 single point with band energies, 2 runs (8 atoms): 14 s (45 k-points, bands at 3 k-points) and 17 s (120 k-points, bands at 9 k-points) on 16 vCPUs (AMD EPYC).", "HSE06+SOC single point with band energies (8 atoms, 45 k-points, bands at 3 k-points): 75 s on 16 vCPUs (AMD EPYC).", "Together these used 28 vCPU-minutes."]}}